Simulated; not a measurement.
{"formula": "NbFeSi", "space_group": "Cmcm", "property": "Bader charges", "method": {"name": "r²SCAN, with Bader's analysis of the density", "program": "our DFT code", "known_error": "In our tests on over 100 crystals, our DFT code's and VASP's mean charges of an element differed by 0.01 e in the median, and by about 0.3 e at most, in perchlorates, where our DFT code's match a calculation with all the electrons."}, "notes": ["A Bader charge is not an oxidation state: in a salt it's usually smaller, and in an alloy it also counts how the atoms share the space.", "Our own script averages the atoms' charges, and gives any maximum of the density on a bond between two like atoms of a non-metal or metalloid to those atoms.", "Electrons between the atoms, as in an electride, count as an atom's unless the density has a maximum there.", "The remaining notes are on the crystal's structure and ground state.", "r²SCAN puts the magnetic metals Cr, Fe and Co too low in energy beside many of their compounds, so one that has been made can seem unstable, most of all where that element is among its competing phases.", "r²SCAN can give a metal moments that are too large, or that the real one lacks, and can choose the wrong order."], "caution": "The crystal's structure or ground state is in some doubt; see the notes after the results.", "structure": {"cell": {"a": 3.631, "b": 9.199, "c": 5.003}, "sites": [["Nb", "4c", 0, 0.2971, 0.25], ["Fe", "4a", 0, 0, 0], ["Si", "4c", 0, 0.5949, 0.25]], "relaxed_in": "r²SCAN", "starting_structure": "a calculated one from the Materials Project"}, "values": {"mean_charges_e": {"Nb": 1.05, "Fe": -0.18, "Si": -0.87}, "mean_basin_volumes_Å3": {"Nb": 14.4, "Fe": 12.2, "Si": 15.2}}, "ground_state": {"method": "r²SCAN", "program": "our DFT code", "energy_above_hull_meV_per_atom": 56, "magnetic_order": "antiferromagnetic"}, "notes_on_the_results": {"notes": ["The remaining notes are on the crystal's structure and ground state.", "The crystal lies 56 meV per atom above another structure of this formula, one from the Materials Project in space group Pnma."]}, "run_times": {"this_property": ["Our DFT code, r²SCAN single point with Bader charges (12 atoms, 540 k-points, spin-polarised): 65 s on 16 vCPUs (Intel Xeon)."]}}